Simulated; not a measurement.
{"formula": "Si", "crystal": "Si", "space_group": "Fd-3m", "property": "the lattice thermal conductivity of a pure crystal", "method": {"programs": "VASP 6.6.1 for the forces, phono3py 4.13 for three-phonon scattering and the Boltzmann equation, FourPhonon 1.3 for four-phonon scattering, and our own scripts for the sum over the three lowest branches, isotope scattering (by Tamura's formula), relaxations and force constants", "steps": ["The pure crystal was relaxed in each method, at 0 K and with no thermal expansion. HSE06's was relaxed in r²SCAN with the hybrid's change in the forces and stress added, as found in a supercell of 64 atoms.", "Its harmonic force constants come from moving each atom by ±0.02 Å, in r²SCAN in a supercell of 216 atoms. HSE06's and PBEsol's are those, plus the method's own difference from r²SCAN in 64 atoms. Each supercell has one k-point, away from Γ, and a cutoff of 420 eV.", "Its third- and fourth-order constants were fitted to the forces in small, randomly shaken supercells, in r²SCAN and in PBEsol. HSE06 has no fit of its own. It takes r²SCAN's, with the third order multiplied by 1.02, the ratio of the two methods' cubic forces in one shaken supercell.", "The conductivity is the lattice's alone, with three-phonon, four-phonon and natural isotope scattering, and is a mean over directions unless one is named. Relaxation times were summed over a mesh of 29,791 wavevectors, except in the three lowest branches, which our own script summed over 6,000 distinct ones that crowd towards Γ. There the three- and four-phonon rates are interpolated, with the three-phonon ones near Γ calculated on meshes two and four times as fine. For longer waves than were calculated, both are taken to fall as the square of the frequency. What the full solution of the Boltzmann equation adds to the relaxation times' result was taken from a mesh of 9,261 wavevectors, and the tunnelling between branches was added."], "known_error": "Against measurements on 12 pure diamond, zincblende and wurtzite crystals at 300 K, the conductivity is typically off by 6% in r²SCAN, 7% in HSE06 and 8% in PBEsol, and ten are within 20% in every method. CdTe and ZnTe are 22 to 64% too high, though those samples conduct about a quarter less than handbooks give. No oxide, and no other structure, was among them. "}, "results": {"r²SCAN": {"mean_conductivity_W_per_m_K": {"200 K": 285, "300 K": 159, "400 K": 110, "600 K": 67.1}, "at_300_K_W_per_m_K": {"with no isotope scattering": 169, "with boundaries that limit free paths to 20 nm": 17.9, "with boundaries that limit free paths to 100 nm": 46.2, "with boundaries that limit free paths to 1000 nm": 95.0}, "below_which_10_50_and_90_percent_of_the_heat_is_carried_by_relaxation_times_at_300_K": {"frequency_THz": [0.75, 3.1, 6.7], "free_path_nm": [49, 370, 13000]}, "highest_phonon_THz": 15.5, "the_three_speeds_of_sound_averaged_over_directions_km_per_s": [5.03, 5.58, 9.05]}, "HSE06": {"mean_conductivity_W_per_m_K": {"200 K": 302, "300 K": 167, "400 K": 116, "600 K": 70.9}, "at_300_K_W_per_m_K": {"with no isotope scattering": 178, "with boundaries that limit free paths to 20 nm": 18.1, "with boundaries that limit free paths to 100 nm": 46.6, "with boundaries that limit free paths to 1000 nm": 97.0}, "below_which_10_50_and_90_percent_of_the_heat_is_carried_by_relaxation_times_at_300_K": {"frequency_THz": [0.74, 3.0, 6.7], "free_path_nm": [48, 440, 15000]}, "highest_phonon_THz": 15.9, "the_three_speeds_of_sound_averaged_over_directions_km_per_s": [5.05, 5.59, 9.1]}, "PBEsol": {"mean_conductivity_W_per_m_K": {"200 K": 231, "300 K": 127, "400 K": 87.3, "600 K": 52.9}, "at_300_K_W_per_m_K": {"with no isotope scattering": 133, "with boundaries that limit free paths to 20 nm": 15.3, "with boundaries that limit free paths to 100 nm": 36.2, "with boundaries that limit free paths to 1000 nm": 73.1}, "below_which_10_50_and_90_percent_of_the_heat_is_carried_by_relaxation_times_at_300_K": {"frequency_THz": [0.66, 2.6, 5.9], "free_path_nm": [35, 540, 14000]}, "highest_phonon_THz": 15.2, "the_three_speeds_of_sound_averaged_over_directions_km_per_s": [4.68, 5.24, 8.72]}}, "agreement": "Beside r²SCAN's mean conductivity at 300 K, HSE06's is 5.4% higher and PBEsol's is 20% lower. Both take part of their force constants from r²SCAN, so the three aren't independent.", "structure": {"cell_in_Å": {"r²SCAN": {"a": 5.44}, "HSE06": {"a": 5.432}, "PBEsol": {"a": 5.436}}, "sites_in_r²SCAN": [["Si", "8a", 0.125, 0.125, 0.125]], "origin_choice": 2, "starting_structure": "a measured one from the Crystallography Open Database"}, "run_times": ["r²SCAN relaxation of the host in VASP (2 atoms): 73 s on 16 vCPUs (AMD EPYC).", "r²SCAN single point of the host's supercell in VASP, 10 runs (64 to 216 atoms): 25 to 275 s each on 32 vCPUs (AMD EPYC, Intel Xeon).", "r²SCAN force constants of the host in VASP, 2 runs (216 atoms): 960 to 1,196 s each on 32 vCPUs (AMD EPYC).", "the choice of shaken supercells: 1 s on 4 vCPUs (AMD EPYC).", "r²SCAN forces in a shaken supercell of the host in VASP, 36 runs (16 to 32 atoms): 38 to 198 s each on 16 vCPUs (AMD EPYC, Intel Xeon).", "the fit of the host's anharmonic force constants, 2 runs: 3 s each on 16 vCPUs (AMD EPYC).", "three-phonon and isotope scattering in phono3py, 3 runs: 517 to 578 s each on 16 vCPUs (AMD EPYC).", "four-phonon scattering in FourPhonon, 12 runs: 15 to 23 s each on 16 vCPUs (AMD EPYC).", "three-phonon scattering near Γ, on finer meshes, in phono3py, 9 runs: 68 to 207 s each on 16 vCPUs (AMD EPYC, Intel Xeon).", "the pure crystal's Boltzmann equation in phono3py, 3 runs: 199 to 222 s each on 16 vCPUs (AMD EPYC).", "HSE06 single point of the host's supercell in VASP, 7 runs (64 atoms): 85 to 116 s each on 32 vCPUs (AMD EPYC, Intel Xeon).", "r²SCAN relaxation of the host, with the hybrid's change in its forces and stress added, in VASP, 2 runs (2 atoms): 37 to 62 s each on 16 vCPUs (AMD EPYC).", "HSE06 force constants of the host in VASP, 2 runs (64 atoms): 322 to 355 s each on 32 vCPUs (AMD EPYC).", "r²SCAN force constants of the host in VASP, 2 runs (64 atoms): 150 to 153 s each on 16 vCPUs (AMD EPYC).", "PBEsol relaxation of the host in VASP (2 atoms): 33 s on 16 vCPUs (AMD EPYC).", "PBEsol single point of the host's supercell in VASP, 3 runs (64 atoms): 14 to 58 s each on 32 vCPUs (AMD EPYC, Intel Xeon).", "PBEsol force constants of the host in VASP, 2 runs (64 atoms): 66 to 104 s each on 16 vCPUs (AMD EPYC, Intel Xeon).", "PBEsol forces in a shaken supercell of the host in VASP, 36 runs (16 to 32 atoms): 25 to 192 s each on 16 vCPUs (AMD EPYC, Intel Xeon)."]}